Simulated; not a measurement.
{"formula": "KNa4GeAs3", "space_group": "Pnma", "property": "Bader charges", "method": {"name": "r²SCAN+rVV10, with Bader's analysis of the density", "program": "our DFT code", "known_error": "In our tests on over 100 crystals, our DFT code's and VASP's mean charges of an element differed by 0.01 e in the median, and by about 0.3 e at most, in perchlorates, where our DFT code's match a calculation with all the electrons."}, "notes": ["Sites are numbered by element in the order of the structure's list, and are given only where an element's atoms differ by 0.05 e or more.", "A Bader charge is not an oxidation state: in a salt it's usually smaller, and in an alloy it also counts how the atoms share the space.", "Our own script averages the atoms' charges, and gives any maximum of the density on a bond between two like atoms of a non-metal or metalloid to those atoms."], "caution": "The crystal's structure or ground state is in some doubt; see the notes after the results.", "structure": {"cell": {"a": 15.077, "b": 4.715, "c": 13.05}, "sites": [["K", "4c", 0.0164, 0.25, 0.1281], ["Na", "4c", 0.0631, 0.25, 0.4273], ["Na", "4c", 0.0796, 0.25, 0.69], ["Na", "4c", 0.2576, 0.25, 0.2641], ["Na", "4c", 0.2867, 0.25, 0.559], ["Ge", "4c", 0.2941, 0.25, 0.9152], ["As", "4c", 0.14, 0.25, 0.908], ["As", "4c", 0.3658, 0.25, 0.075], ["As", "4c", 0.3824, 0.25, 0.7674]], "relaxed_in": "r²SCAN+rVV10", "starting_structure": "a measured one from the Crystallography Open Database"}, "values": {"mean_charges_e": {"K": 0.76, "Na": 0.81, "Ge": 0.14, "As": -1.39}, "charges_of_unlike_sites_e": {"As1": -1.31, "As2": -1.48, "As3": -1.37}, "mean_basin_volumes_Å3": {"K": 23.4, "Na": 10.6, "Ge": 23.5, "As": 47.5}}, "ground_state": {"method": "r²SCAN+rVV10", "program": "our DFT code", "energy_above_hull_meV_per_atom": 0, "magnetic_order": "none"}, "notes_on_the_results": {"notes": ["The remaining notes are on the crystal's structure and ground state.", "At its size, the gap in r²SCAN+rVV10 is typically 20 to 40% too narrow, by our tests, and can be under half the real one."]}, "run_times": {"this_property": ["Our DFT code, r²SCAN+rVV10 single point with Bader charges (36 atoms, 60 k-points): 61 s on 16 vCPUs (Intel Xeon)."]}}